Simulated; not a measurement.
{"formula": "Cs11Tl6Cl29", "space_group": "C2/m", "property": "relaxed structure and formation energy", "method": {"name": "r²SCAN+rVV10", "program": "our DFT code"}, "notes": ["A learned potential took the relaxation's first steps, and DFT finished it. No distortion of lower symmetry was looked for, except any that an order of spins or orbitals brings, so the crystal may be unstable against one.", "The values with spin–orbit coupling rest on a further run, with no atom moved. All the others leave it out. In our tests on six compounds, our DFT code and VASP differed by 0.01 eV per atom on average in the coupling's effect on the formation energy.", "The hull is built from a list of measured and predicted phases of these elements, in the same method. Most of those were relaxed by a learned potential and then loosely by DFT, which in a few left the potential's cell as it was.", "Without spin–orbit coupling, which lowers free atoms of Tl, Pb, Bi and Po, the cohesive energy is too high.", "A label such as Cs1 counts that element's sites, in the structure's order.", "The formation energy is relative to bcc Cs, hcp Tl and Cl₂ molecules.", "Our list of phases has no other structure of this formula, so none was compared.", "The gap of a halide in r²SCAN+rVV10 is typically 25 to 35% too narrow, by our tests."], "values": {"formation_energy_eV_per_atom": -1.711, "energy_above_hull_meV_per_atom": 0, "cohesive_energy_eV_per_atom": 3.03, "band_gap_eV": 1.75, "gap_is_direct": false, "least_direct_gap_eV": 1.78, "density_g_per_cm3": 4.28, "volume_Å3_per_atom": 31.33, "magnetic_order": "none", "formation_energy_with_spin_orbit_eV_per_atom": -1.701, "band_gap_with_spin_orbit_eV": 1.75, "least_direct_gap_with_spin_orbit_eV": 1.78, "dimensions_of_bonding": 3, "is_polar": false, "nearest_neighbours_Å": {"Tl–Cl": 2.48, "Cs–Cl": 3.41}, "neighbours": {"Cs1": "12 Cl at 3.63 to 3.71 Å [CsCl₁₂ cuboctahedron]", "Cs2": "11 Cl at 3.53 to 3.80 Å", "Cs3": "12 Cl (10 at 3.58 to 3.71 and 2 at 4.34 Å) [1 more Cl at 4.84 Å]", "Cs4 and Cs5": "10 Cl at 3.41 to 3.71 Å", "Cs6": "12 Cl at 3.68 to 3.84 Å [CsCl₁₂ cuboctahedron]", "Tl1": "6 Cl (2 at 2.48, 2 at 2.54 and 2 at 2.88 Å)", "Tl2 and Tl3": "6 Cl at 2.52 to 2.78 Å [TlCl₆ octahedron, uneven bonds, angles 84 to 101°]", "Cl1, Cl2 and Cl9": "2 Tl at 2.64 to 2.88 Å (174 to 180° apart) and 4 Cs at 3.50 to 3.80 Å", "Cl3, Cl4, Cl5, Cl6, Cl8 and Cl11": "1 Tl at 2.48 to 2.55 Å and 4 Cs at 3.41 to 3.71 Å", "Cl7": "1 Tl at 2.57 Å and 5 Cs at 3.44 to 3.84 Å", "Cl10": "1 Tl at 2.54 Å and 5 Cs (4 at 3.52 to 3.79 and 1 at 4.34 Å)"}, "lowest_mixture_of_other_formulas": [{"formula": "Cs2TlCl5", "space_group": "Pnma", "share_of_atoms": 0.696, "formation_energy_eV_per_atom": -1.739, "structure_is_from": "the Materials Project"}, {"formula": "Cs3Tl2Cl9", "space_group": "R-3c", "share_of_atoms": 0.304, "formation_energy_eV_per_atom": -1.647, "structure_is_from": "the Materials Project"}], "energy_above_that_mixture_meV_per_atom": 0}, "measured": ["Measured at an unlisted temperature: a = 42.430 Å, b = 7.502 Å, c = 9.300 Å and β = 90.84° (Zeitschrift für Kristallographie 207, 142, 1993; COD 8104391). The relaxed volume is 2.6% smaller. In the measured cell, the relaxed fractional coordinates put every atom within 0.16 Å of its measured place.", "Measured: volume 32.17 Å³/atom (diffraction)."], "structure": {"cell": {"a": 42.363, "b": 7.409, "c": 9.186, "beta": 90.72}, "sites": [["Cs", "2a", 0, 0, 0], ["Cs", "4i", 0.0971, 0, 0.3453], ["Cs", "4i", 0.2146, 0, 0.8006], ["Cs", "4i", 0.3193, 0, 0.5559], ["Cs", "4i", 0.3532, 0, 0.0062], ["Cs", "4i", 0.45, 0, 0.3371], ["Tl", "4i", 0.1039, 0, 0.8178], ["Tl", "4i", 0.2288, 0, 0.2953], ["Tl", "4i", 0.4496, 0, 0.8147], ["Cl", "2b", 0, 0.5, 0], ["Cl", "4f", 0.25, 0.25, 0.5], ["Cl", "4i", 0.0525, 0, 0.6852], ["Cl", "4i", 0.144, 0, 0.0168], ["Cl", "4i", 0.1783, 0, 0.4384], ["Cl", "4i", 0.2861, 0, 0.2157], ["Cl", "4i", 0.3969, 0, 0.6727], ["Cl", "8j", 0.0253, 0.2516, 0.3311], ["Cl", "8j", 0.073, 0.2566, 0.0036], ["Cl", "8j", 0.1268, 0.261, 0.6748], ["Cl", "8j", 0.2131, 0.2629, 0.1339]], "relaxed_in": "r²SCAN+rVV10", "before_relaxation": {"source": "a measured one from the Crystallography Open Database", "space_group": "C2/m", "cell": {"a": 42.43, "b": 7.502, "c": 9.3, "beta": 90.84}, "sites": [["Cs", "2a", 0, 0, 0], ["Cs", "4i", 0.0978, 0, 0.3367], ["Cs", "4i", 0.2172, 0, 0.8069], ["Cs", "4i", 0.3196, 0, 0.5476], ["Cs", "4i", 0.3529, 0, 0.014], ["Cs", "4i", 0.4512, 0, 0.3386], ["Tl", "4i", 0.1041, 0, 0.8071], ["Tl", "4i", 0.2272, 0, 0.2978], ["Tl", "4i", 0.4487, 0, 0.8198], ["Cl", "2b", 0, 0.5, 0], ["Cl", "4f", 0.25, 0.25, 0.5], ["Cl", "4i", 0.0527, 0, 0.6887], ["Cl", "4i", 0.1428, 0, 0.0012], ["Cl", "4i", 0.1793, 0, 0.4442], ["Cl", "4i", 0.2828, 0, 0.2136], ["Cl", "4i", 0.396, 0, 0.6839], ["Cl", "8j", 0.0269, 0.2582, 0.3247], ["Cl", "8j", 0.073, 0.2608, 0.0008], ["Cl", "8j", 0.1256, 0.2595, 0.6703], ["Cl", "8j", 0.2107, 0.2562, 0.1424]]}}, "notes_on_the_results": {"notes": ["Through their 6 Cl, Tl1 and Tl2 each share corners with 2 Tl (Tl–Cl–Tl 174 to 180°). Through its 6 Cl, Tl3 shares corners with 3 Tl (Tl–Cl–Tl 174 to 180°). That count leaves out Cs.", "The relaxed crystal is itself among the listed phases, one from the Materials Project, and the Materials Project or the COD lists a sample in its space group.", "No moments survive from a start with parallel spins.", "The band gap is indirect, from the zone-boundary point k = (1, 0, −0.5) to Γ. The least direct gap lies at Γ. Here k is in the reciprocal axes of the conventional cell."], "on_the_method": {"known_error": "On compounds with a large volume per atom in our tests, it missed measured formation enthalpies by 0.06 eV per atom and volumes by 1.7% on average. Its competing phases and elements may have used any of our builds. Put on one zero, their energies agreed within 0.13 meV per atom in nine of ten, but about one magnetic run in fifty ended in another state."}}, "run_times": {"relaxation_and_ground_state": ["The learned potential PET-MAD, first guess at the structure, which DFT may not use (46 atoms): 14 s on 4 vCPUs (AMD EPYC).", "Our DFT code, r²SCAN+rVV10 single point, 3 runs (46 atoms): from 13 s (9 k-points) to 28 s (30 k-points) on 16 vCPUs, summing to 69 s.", "Our DFT code, r²SCAN+rVV10 relaxation (46 atoms, 9 k-points, 6 steps): 25 s on 16 vCPUs (AMD EPYC).", "Our DFT code, r²SCAN+rVV10 single point with band energies, 2 runs (46 atoms, 9 k-points): 39 s (bands at 40 k-points) and 48 s (bands at 43 k-points) on 16 vCPUs.", "Our DFT code, r²SCAN+rVV10+SOC single point with band energies (46 atoms, 9 k-points, bands at 11 k-points): 66 s on 16 vCPUs (AMD EPYC).", "Together these used 67 vCPU-minutes."]}}